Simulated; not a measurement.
{"formula": "Fe2PdI8", "space_group": "C2/m", "property": "electric field gradients and quadrupole couplings", "method": {"name": "r²SCAN+U+rVV10 (U = 2.5 eV on Fe)", "program": "dft", "known_error": "In our tests on 74 crystals, none a known magnet or with a U, 83 quadrupole couplings lay typically 10% from the measured ones, but small ones can be far off, and in four salts with nearly degenerate d orbitals Fe's Mössbauer splittings were mostly 1.6 to 3 times too large."}, "notes": ["The gradients are for atoms at rest. Vzz is the tensor's principal value of largest size. A coupling is the size of eQVzz/h, for the isotope's tabulated quadrupole moment Q (Stone, IAEA, INDC(NDS)-0833, 2021). A site's number counts its element's sites in the structure's order.", "Spin–orbit coupling is left out, which can move the gradients at and beside I. In our tests it moved some heavy elements' by next to nothing, and Bi's in Bi₂Se₃ by over half.", "The gradients are those of the magnetic state, whose order, uneven filling of the orbitals or slight distortion can give a site a gradient or an asymmetry that the structure's symmetry forbids. Where it makes a site's atoms differ, the largest is given. An NQR line leaves out the hyperfine field of that order, which would split it.", "The remaining notes are on the crystal's structure and ground state.", "In our tests on five chlorides and bromides, the gap in r²SCAN with a U was up to 1.5 eV too narrow.", "r²SCAN+U+rVV10 can choose the wrong magnetic order, or give one to a crystal that really has none."], "caution": "The crystal's structure or ground state is in some doubt; see the notes after the results.", "values": {"sites": {"Fe": {"Vzz_1e21_V_per_m2": 5.84, "asymmetry": 0.62}, "Pd": {"Vzz_1e21_V_per_m2": null}, "I1": {"Vzz_1e21_V_per_m2": 32.8, "asymmetry": 0.09, "Vzz_axis": "towards a neighbouring Fe", "isotope": "127I", "quadrupole_coupling_size_MHz": 545, "highest_NQR_line_MHz": 163}, "I2": {"Vzz_1e21_V_per_m2": 28.4, "asymmetry": 0.04, "Vzz_axis": "towards a neighbouring Fe", "isotope": "127I", "quadrupole_coupling_size_MHz": 472, "highest_NQR_line_MHz": 142}, "I3": {"Vzz_1e21_V_per_m2": -47.1, "asymmetry": 0.74, "Vzz_axis": "at 89° to its shortest bond (to Fe)", "isotope": "127I", "quadrupole_coupling_size_MHz": 783, "highest_NQR_line_MHz": 216}}}, "structure": {"cell": {"a": 13.579, "b": 8.347, "c": 7.487, "beta": 94.78}, "sites": [["Fe", "4i", 0.203, 0, 0.3388], ["Pd", "2a", 0, 0, 0], ["I", "4i", 0.1559, 0, 0.657], ["I", "4i", 0.3854, 0, 0.3195], ["I", "8j", 0.1155, 0.2291, 0.1472]], "relaxed_in": "r²SCAN+U+rVV10 (U = 2.5 eV on Fe)", "starting_structure": "a calculated one, made by putting other elements into a structure from the Materials Project or the Crystallography Open Database and relaxing it with the learned potential PET-OMat"}, "ground_state": {"method": "r²SCAN+U+rVV10", "program": "dft", "energy_above_hull_meV_per_atom": 95, "magnetic_order": "antiferromagnetic"}, "notes_on_the_results": {"notes": ["In 10²¹ V/m², Vzz comes out as −18.8 (asymmetry 0.03) at Pd. That isn't given as a value, since it's what is left of large parts that cancel, on which our codes have disagreed.", "By Löwdin's projections, I1's p orbital along the axis of Vzz holds 1.65 electrons, and the two across it 1.88 each on average; I2's p orbital along the axis of Vzz holds 1.66 electrons, and the two across it 1.86 each on average; I3's p orbital along the axis of Vzz holds 1.93 electrons, and the two across it 1.64 each on average. These counts move charge from anions to cations, so they compare only between sites with like neighbours, and to about 0.03 electron. They can explain a change of tens of percent in a gradient, but no smaller one.", "The remaining notes are on the crystal's structure and ground state.", "The crystal's relaxation moved far from the starting structure."]}, "run_times": {"this_property": ["r²SCAN+U+rVV10 single point with electric field gradients (22 atoms, 48 k-points, spin-polarised): 81 s on 16 vCPUs (AMD EPYC).", "r²SCAN+U+rVV10 single point (22 atoms, 48 k-points, spin-polarised): 65 s on 16 vCPUs (AMD EPYC).", "Together these used 39 vCPU-minutes."]}}